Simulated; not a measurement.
{"formula": "Ca4GdO(BO3)3", "space_group": "Cm", "property": "the elastic constants, and the bulk, shear and Young's moduli", "method": {"name": "small strains, starting from the crystal as relaxed in PBE+D3", "program": "our DFT code", "run_in": "PBE+D3", "as_run": ["Our DFT code strained the relaxed crystal, in PBE+D3."], "in_general": "The cell is strained slightly along each independent direction, its atoms are relaxed, and the elastic constants are read from the stresses, in the ground state's own method and magnetic order. The moduli are Hill's means for a dense polycrystal at 0 K. They say how a perfect crystal gives at first, and nothing of when it yields or breaks. Our DFT code, VASP or ABINIT gives the forces and stresses, and our own scripts fit the constants to them. Outside our DFT code they also relax the atoms, and they correct VASP's stress for its cutoff."}, "notes": ["Our DFT code strained the relaxed crystal, in PBE+D3."], "values": {"bulk_modulus_in_GPa": 103, "shear_modulus_in_GPa": 42, "Young's_modulus_in_GPa": 110}, "structure": {"cell": {"a": 8.077, "b": 16.023, "c": 3.548, "beta": 101.2}, "sites": [["Ca", "4b", 0, 0.1126, 0], ["Ca", "4b", 0.1225, 0.3174, 0.3288], ["Gd", "2a", 0.3591, 0, 0.6721], ["B", "2a", 0.7339, 0, 0.3734], ["B", "4b", 0.3092, 0.1945, 0.7549], ["O", "2a", 0.185, 0, 0.0921], ["O", "2a", 0.559, 0, 0.2751], ["O", "4b", 0.1511, 0.1721, 0.5566], ["O", "4b", 0.32, 0.4251, 0.4221], ["O", "4b", 0.328, 0.2692, 0.9516], ["O", "4b", 0.4475, 0.1427, 0.7524]], "relaxed_in": "PBE+D3", "starting_structure": "a measured one from the Crystallography Open Database"}, "notes_on_the_results": {"notes": ["Elastic constants in GPa (atoms relaxed under strains of about 1%, x along a and y in the plane of a and b, averaged over magnetic domains): C₁₁ = 166, C₁₂ = 66.1, C₁₃ = 80.9, C₂₂ = 171, C₂₃ = 67.1, C₃₃ = 159, C₄₄ = 27.8, C₅₅ = 43.0, C₆₆ = 50.6, C₁₅ = 2.9, C₂₅ = −0.1, C₃₅ = 4.2, C₄₆ = 4.4.", "A polycrystal, by Hill's mean: bulk modulus 103 GPa, shear modulus 41.8 GPa, Young's modulus 110 GPa, Poisson's ratio 0.32."]}, "run_times": {"this_calculation": ["Our DFT code, PBE+D3 relaxation in a fixed cell for the elastic constants, 13 runs (36 atoms, 45 k-points, spin-polarised): from 81 s (5 steps) to 4.0 min (7 steps) on 16 vCPUs, summing to 31 min."]}}